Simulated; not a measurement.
{"formula": "LaNi2Sn", "space_group": "Pnma", "property": "relaxed structure and formation energy", "method": {"name": "r²SCAN", "program": "dft", "known_error": "On alloys and other crystals with few anions or none in our tests, it missed measured formation enthalpies by 0.05 eV per atom and volumes by 1.5% on average. Its competing phases and elements may have used any of our builds. Put on one zero, their energies agreed within 0.13 meV per atom in nine of ten, but about one magnetic run in fifty ended in another state."}, "notes": ["A learned potential took the relaxation's first steps, and DFT finished it. No distortion of lower symmetry was looked for, except any that an order of spins or orbitals brings, so the crystal may be unstable against one.", "The values with spin–orbit coupling rest on a further run, with no atom moved. All the others leave it out.", "The hull is built from a list of measured and predicted phases of these elements, in the same method. Most of those were relaxed by a learned potential and then loosely by DFT, which in a few left the potential's cell as it was.", "In our tests the cohesive energies of 22 transition metals missed by 0.4 eV per atom on average, and a compound carries its elements' errors in proportion.", "The states at the Fermi level are averaged over about 0.1 eV.", "The formation energy is relative to double hcp La, ferromagnetic fcc Ni and grey Sn.", "r²SCAN puts grey tin, the reference for Sn, about 0.1 eV per atom too far below white tin, the metal (against the real difference in Mehl et al., arXiv:2010.07168). So a metal's formation energy can be about 0.1 eV too high for each Sn atom, as our fit to measured intermetallics also finds, with a wide scatter. That changes its energy above the hull only where elemental Sn is a competing phase."], "structure": {"cell": {"a": 7.463, "b": 6.547, "c": 6.43}, "sites": [["La", "4c", 0.0122, 0.25, 0.1818], ["Ni", "8d", 0.157, 0.0624, 0.5653], ["Sn", "4c", 0.3538, 0.25, 0.8283]], "relaxed_in": "r²SCAN", "before_relaxation": {"source": "a calculated one from the Alexandria database", "space_group": "Pnma", "cell": {"a": 7.462, "b": 6.637, "c": 6.445}, "sites": [["La", "4c", 0.0146, 0.25, 0.1809], ["Ni", "8d", 0.1622, 0.0613, 0.5625], ["Sn", "4c", 0.3586, 0.25, 0.8269]]}}, "values": {"formation_energy_eV_per_atom": -0.472, "energy_above_hull_meV_per_atom": 37, "cohesive_energy_eV_per_atom": 4.6, "band_gap_eV": 0.0, "states_at_fermi_level_per_eV_per_atom": 0.38, "unenhanced_sommerfeld_coefficient_mJ_per_K2_per_mol_of_atoms": 0.9, "density_g_per_cm3": 7.93, "volume_Å3_per_atom": 19.64, "magnetic_order": "none", "formation_energy_with_spin_orbit_eV_per_atom": -0.472, "band_gap_with_spin_orbit_eV": 0.0, "states_at_fermi_level_with_spin_orbit_per_eV_per_atom": 0.38, "dimensions_of_bonding": 3, "is_polar": false, "nearest_neighbours_Å": {"Ni–Ni": 2.46, "Ni–Sn": 2.55, "La–Ni": 2.9}, "neighbours": {"La": "8 Ni at 2.90 to 3.33 Å, 5 Sn at 3.36 to 3.55 Å and 4 La (2 at 3.83 and 2 at 4.03 Å)", "Ni": "2 Ni at 2.46 and 2.62 Å, 3 Sn (2 at 2.55 and 1 at 2.66 Å) and 4 La at 2.90 to 3.33 Å", "Sn": "6 Ni (4 at 2.55 and 2 at 2.66 Å) and 5 La at 3.36 to 3.55 Å"}, "shortest_distances_of_other_pairs_Å": {"Sn–Sn": 3.86}, "lowest_mixture_of_other_formulas": [{"formula": "LaNi5", "space_group": "P6/mmm", "share_of_atoms": 0.429, "formation_energy_eV_per_atom": -0.235, "structure_is_from": "the Materials Project"}, {"formula": "La4Ni2Sn5", "space_group": "C2/m", "share_of_atoms": 0.393, "formation_energy_eV_per_atom": -0.776, "structure_is_by_analogy": true}, {"formula": "LaNi2Sn2", "space_group": "P2_1/m", "share_of_atoms": 0.179, "formation_energy_eV_per_atom": -0.578, "structure_is_from": "OQMD"}], "energy_above_that_mixture_meV_per_atom": 37}, "notes_on_the_results": {"notes": ["Another structure of this formula, one from Alexandria in space group Pmma, lies 16 meV per atom below the crystal. That structure has a formation energy of −0.488 eV per atom and 19.8 Å³ per atom, and is listed with 8 atoms in its primitive cell. On its own mesh of k-points, that structure's gap is zero in r²SCAN.", "No lower state came from starting with parallel spins."]}, "run_times": {"relaxation_and_ground_state": ["The learned potential PET-OMat, first guess at the structure, which DFT may not use (16 atoms): 9 s on 4 vCPUs (Intel Xeon).", "r²SCAN single point, 2 runs (16 atoms): 21 s (96 k-points, light settings) and 35 s (36 k-points, spin-polarised) on 4 vCPUs (Intel Xeon).", "r²SCAN single point, 3 runs (16 atoms): from 12 s (96 k-points, spin-polarised, light settings) to 23 s (300 k-points) on 16 vCPUs (Intel Xeon), summing to 48 s.", "r²SCAN relaxation (16 atoms, 128 k-points, 6 steps): 24 s on 16 vCPUs (Intel Xeon).", "r²SCAN single point with band energies (16 atoms, 150 k-points, bands at 146 k-points): 34 s on 16 vCPUs (Intel Xeon).", "r²SCAN single point with density of states (16 atoms, 64 k-points, 512-point k-mesh for the density of states): 17 s on 16 vCPUs (Intel Xeon).", "r²SCAN+SOC single point with density of states (16 atoms, 64 k-points, 512-point k-mesh for the density of states): 68 s on 16 vCPUs (Intel Xeon).", "Together these used 55 vCPU-minutes."]}}